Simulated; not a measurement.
{"formula": "Pb3TiO6", "space_group": "Cmc2_1", "property": "large polarons", "method": {"name": "r²SCAN, by Fröhlich's model and Feynman's solution of it, from the band masses, the Born charges and the vibrations at Γ", "program": "dft", "known_error": "In our tests on six simple semiconductors and halides, the electrons' coupling lay within 20% of the value that follows from measurements in five (listed by Devreese, arXiv:cond-mat/0004497) and was half of it in CuCl (whose measured phonon we took from memory), and holes, edges of d or f bands and compounds of Pb, Bi or Po weren't tested."}, "notes": ["Spin–orbit coupling is left out. Where an edge is made of the levels of Pb, other than s levels, it can change that carrier's mass severalfold, and the other values change with the mass.", "Masses are in electron masses, at the polar phonons' energy from each band edge, and α is the Fröhlich coupling. The model leaves out short-range forces, which can trap a carrier whatever its α.", "Here k is in the reciprocal vectors of the cell that is given.", "The remaining notes are on the crystal's structure and ground state.", "The gap in r²SCAN is typically 20 to 30% too narrow, by our tests."], "caution": "Some of these results are doubtful; see the notes after them.", "values": {"electron_frohlich_coupling": null, "electron_polaron_binding_meV": null, "electron_polaron_mass_m_e": null, "hole_frohlich_coupling": null, "hole_polaron_binding_meV": null, "hole_polaron_mass_m_e": null, "mean_longitudinal_polar_phonon_meV": null}, "structure": {"cell": {"a": 9.422, "b": 12.106, "c": 5.428}, "sites": [["Pb", "4a", 0, 0.092, 0], ["Pb", "8b", 0.1904, 0.3976, 0.0466], ["Ti", "4a", 0, 0.2729, 0.5668], ["O", "4a", 0, 0.234, 0.2396], ["O", "4a", 0, 0.4166, 0.5878], ["O", "8b", 0.1464, 0.0172, 0.2752], ["O", "8b", 0.1466, 0.2148, 0.7567]], "relaxed_in": "r²SCAN", "starting_structure": "a calculated one from the Alexandria database"}, "ground_state": {"method": "r²SCAN", "program": "dft", "energy_above_hull_meV_per_atom": 105, "magnetic_order": "none"}, "notes_on_the_results": {"notes": ["A vibration at Γ is imaginary, at 76i cm⁻¹, so the crystal would distort. That vibration's kinetic energy is 92% O.", "ε∞ is 5.80. What follows is for the undistorted crystal, and leaves out any vibration that stays imaginary with the long wave's own field. By the others, 1/ε∞ − 1/ε₀, as a mean over directions, is 0.137. The longitudinal polar modes that screen most lie between 17 and 91 meV. One mean stands for them only roughly. Of all this, only ε∞ counts as a value.", "Electrons, at the zone-boundary point k = (0, 1, 0): the conductivity mass is 0.66, and α uses ⟨√m⟩² = 0.70. Summed over the polar modes, α is 2.16, and with a mean phonon of 42 meV the length √(ħ/2mω) is 11.4 Å. The polaron is bound by 93.0 meV, and its mass is 1.0. None of these numbers for the electrons counts as a value, since the crystal would distort.", "Holes, at a point near k = (0, 0.26, 0.17): the conductivity mass is 1.5, and α uses ⟨√m⟩² = 1.8. Summed over the polar modes, α is 3.44, and with a mean phonon of 42 meV the length √(ħ/2mω) is 7.1 Å. The polaron is bound by 152 meV, and its mass is 4.2. With the band's anisotropy, the coupling is taken to add to the polaron's mass as α = 4.18 would in a round band. By direction and band, the masses run from about 0.79 to 4.0 or more, so one mass stands for them only roughly. None of these numbers for the holes counts as a value, since the crystal would distort.", "With so narrow a calculated gap, ε∞ and a light band's mass can be far off, and the polarons' values with them."]}, "run_times": {"this_property": ["r²SCAN DFPT Γ-point phonons, permittivity and Born charges with their ground state (20 atoms, 54 k-points, further k-points of its own for the field's response): 2.1 min on 16 vCPUs (AMD EPYC).", "r²SCAN single point with band energies, 2 runs (20 atoms, 32 k-points): 17 s (bands at 56 k-points) and 29 s (bands at 204 k-points) on 16 vCPUs (AMD EPYC).", "r²SCAN single point with band energies (20 atoms, 32 k-points, bands at 1 k-point): 23 s on 4 vCPUs (AMD EPYC).", "Together these used 48 vCPU-minutes."]}}